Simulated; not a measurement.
{"formula": "CsTmZnTe3", "space_group": "Cmcm", "property": "point defect", "of": {"defect": "Ba on Cs's site"}, "method": {"name": "r²SCAN+rVV10 supercell at one k-point, searched from several starting structures in PBEsol, corrected for its size, and set against HSE06's band edges", "program": "VASP 6.6.1, with our DFT code for the band edges and the permittivity, and pydefect 0.10.1 for the correction", "known_error": "Twenty donors' levels were 0.15 eV from measured ones on average, but the seven deeper than 0.1 eV were 0.4 off and the worst 1.4; formation energies were 0.5 eV off for Schottky and Frenkel pairs, nearly all in halides, and a like calculation of neutral oxygen vacancies was 0.8 eV off."}, "notes": ["Charges from +1 to −1 were calculated, in a supercell of 48 atoms whose images lie 10.6 Å apart. There, at one mean-value k-point, away from Γ, VASP relaxed eleven defect structures with PBEsol, and then, with r²SCAN+rVV10, the best at each charge that the defect held. A relaxation stops, often at its first step in the second functional, once it is predicted to gain under 4 meV more in the first or 8 meV in the second, and that gain is counted. One that runs out of steps may have up to 50 meV left. The size correction (after Kumagai and Oba) uses a static permittivity of 7.1 to 13.5 by axis.", "The competing phases have Tm only as trivalent, so a real phase with another valence could raise the defect's least cost.", "This Ba has its usual valence at a charge of +1, so at −1 the last electrons may be trapped on the host's atoms beside it. Only the nearest neighbours are listed, so longer bonds may be left out.", "The remaining notes are on the crystal's structure and ground state.", "Tm is calculated as trivalent, with its 4f electrons held in the core, so their moment and levels are left out. Its PAW file is pslibrary's, regenerated with an added f projector that was set by agreement with VASP.", "Tm's empty 4f level may really lie below the conduction band, and narrow the gap.", "The gap in r²SCAN+rVV10 is typically 20 to 30% too narrow, by our tests.", "With spin–orbit coupling a gap in r²SCAN+rVV10 is usually too narrow, so it needn't be nearer the real one than the gap without.", "The ground state's values with spin–orbit coupling are our DFT code's without it, plus the changes that VASP finds in r²SCAN, since our DFT code can't add it with our PAW files that hold 4f electrons in the core."], "caution": "The crystal's structure or ground state is in some doubt; see the notes after the results.", "values": {"host_band_gap_eV": 2.09, "stable_charges": [1, -1], "transition_levels": [{"charges": "+1/-1", "above_valence_band_eV": 1.88, "below_conduction_band_eV": 0.21}], "formation_energy_with_fermi_level_at_valence_band_top_eV": {"+1": -0.39, "-1": 3.38}, "formation_energy_with_fermi_level_in_mid_gap_eV": 0.66, "growth_for_these_energies": {"favours_the_defect": "most", "chemical_potentials_from_elements_at_0_K_eV": {"Ba": -3.16, "Cs": -1.92}, "in_equilibrium_with": ["solid ZnTe from the Materials Project", "solid BaTe from the Materials Project", "solid TmZn₁₂ from the Materials Project", "solid BaTm₂Te₄ from the Materials Project"]}}, "structure": {"cell": {"a": 4.346, "b": 16.742, "c": 11.509}, "sites": [["Cs", "4c", 0, 0.2549, 0.25], ["Tm", "4a", 0, 0, 0], ["Zn", "4c", 0, 0.5401, 0.25], ["Te", "4c", 0, 0.9419, 0.25], ["Te", "8f", 0, 0.3784, 0.5547]], "relaxed_in": "r²SCAN+rVV10", "starting_structure": "a measured one from the Crystallography Open Database"}, "ground_state": {"method": "r²SCAN+rVV10", "program": "our DFT code", "energy_above_hull_meV_per_atom": 0, "magnetic_order_without_4f_moments": "none"}, "notes_on_the_results": {"notes": ["Aligned by the mean electrostatic potential, HSE06's valence-band top lies 0.22 eV below r²SCAN+rVV10's, and its conduction-band bottom 0.16 eV above r²SCAN+rVV10's, whose gap is 1.71 eV with the supercell's settings. These values leave out spin–orbit coupling, which narrows the ground state's gap by 0.24 eV. The 4f electrons of Tm are held in the core, so any band edge, level or trapping that they would bring is left out. Unless it is said below, a deep level stays put while those edges move, so its depth changes by that edge's shift.", "The level (+1/−1) takes more than one electron at once (negative U), and there the charge 0 lies 0.15 eV higher by a hydrogen-like estimate.", "At a charge of +1, it has 8 Te at 3.63 to 4.14 Å, 2 Zn at 4.03 to 4.10 Å and 2 Cs at 4.48 Å, where Cs had 8 Te at 3.81 to 4.07 Å, 2 Zn at 4.20 Å and 2 Cs at 4.35 Å. At a charge of −1, it has 5 Te at 3.40 to 3.58 Å, 2 Zn at 3.79 to 3.86 Å and 1 Cs at 4.41 Å, where Cs had 8 Te at 3.81 to 4.07 Å, 2 Zn at 4.20 Å and 2 Cs at 4.35 Å (of which 1 Cs is now 4.62 Å away and 3 Te are now 4.18 to 4.41 Å away), and lies 0.6 Å off the site, and one Te atom has moved 1.0 Å towards the defect's site.", "At a charge of −1 the extra electrons spread widely from each of the search's usual starting structures that settled in PBEsol, whose conduction band lies too low. So four distorted starting structures were relaxed again at a k-point where that band lies 0.51 eV higher. The lowest structure that kept those electrons localised was relaxed in r²SCAN+rVV10 at the usual k-point, and kept them there too.", "With the Fermi level less than 0.39 eV above the valence-band top its energy is below zero, so it would form until it had pushed the Fermi level back.", "The remaining notes are on the crystal's structure and ground state.", "The ground state's band edges weren't searched for again with spin–orbit coupling, so its gap with that may be too wide."]}, "run_times": {"this_property": ["Our DFT code, r²SCAN single point, 2 runs (12 atoms): 7 s (24 k-points) and 13 s (120 k-points) on 4 vCPUs (AMD EPYC).", "Our DFT code, r²SCAN single point with band energies (12 atoms, 24 k-points, bands at 49 k-points): 9 s on 16 vCPUs (Intel Xeon).", "Our DFT code, r²SCAN single point with band energies, 2 runs (12 atoms): 7 s (24 k-points, bands at 8 k-points) and 18 s (81 k-points, bands at 4 k-points) on 4 vCPUs.", "Our DFT code, HSE06 single point with band energies (12 atoms, 24 k-points, bands at 1 k-point): 2.1 min on 16 vCPUs (Intel Xeon).", "Our DFT code, r²SCAN DFPT Γ-point phonons, permittivity and Born charges with their ground state (12 atoms, 48 k-points, 768-point k-mesh for the field's response in a reduced basis): 4.2 min on one H100 GPU.", "pydefect, finite-size charge corrections, 11 runs: 2 to 3 s each on 4 vCPUs, summing to 25 s.", "Its runs, timed or not, include those on the perfect crystal, and any on an element, but not those behind its hull of competing phases."]}}